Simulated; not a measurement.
{"formula": "Li2TiSiO5", "space_group": "P4/nmm", "property": "large polarons", "method": {"name": "r²SCAN, by Fröhlich's model and Feynman's solution of it, from the band masses, the Born charges and the vibrations at Γ", "program": "dft", "known_error": "In our tests on six simple semiconductors and halides, the electrons' coupling lay within 20% of the value that follows from measurements in five (listed by Devreese, arXiv:cond-mat/0004497) and was half of it in CuCl (whose measured phonon we took from memory), and holes, edges of d or f bands and compounds of Pb, Bi or Po weren't tested."}, "notes": ["The remaining notes are on the crystal's structure and ground state.", "In a wide-gap oxide of Ti, V, Nb, Ta, Mo or W, the gap in r²SCAN is typically 0 to 15% below the measured edge of absorption, by our tests."], "caution": "Some of these results are doubtful; see the notes after them.", "structure": {"origin_choice": 2, "cell": {"a": 6.426, "c": 4.394}, "sites": [["Li", "4d", 0, 0, 0], ["Ti", "2c", 0.25, 0.25, 0.4035], ["Si", "2b", 0.75, 0.25, 0.5], ["O", "2c", 0.25, 0.25, 0.792], ["O", "8i", 0.25, 0.5449, 0.2824]], "relaxed_in": "r²SCAN", "starting_structure": "a calculated one from the Materials Project"}, "values": {"electron_frohlich_coupling": null, "electron_polaron_binding_meV": null, "electron_polaron_mass_m_e": null, "hole_frohlich_coupling": null, "hole_polaron_binding_meV": null, "hole_polaron_mass_m_e": null, "mean_longitudinal_polar_phonon_meV": null}, "ground_state": {"method": "r²SCAN", "program": "dft", "energy_above_hull_meV_per_atom": 0, "magnetic_order": "none"}, "notes_on_the_results": {"notes": ["A vibration at Γ is too near zero to tell whether the crystal would distort. It lies at 27i cm⁻¹, and its kinetic energy is 63% Li and 36% O. The model can't be solved with that vibration. ε∞, which doesn't depend on the vibrations, is 3.34."]}, "run_times": {"this_property": ["r²SCAN DFPT Γ-point phonons, permittivity and Born charges with their ground state (18 atoms, 48 k-points): 2.1 min on 16 vCPUs (AMD EPYC).", "r²SCAN single point with band energies, 2 runs (18 atoms, 48 k-points, bands at 49 k-points): 11 to 15 s each on 4 vCPUs (AMD EPYC).", "Together these used 36 vCPU-minutes."]}}